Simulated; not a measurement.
{"step": "Al(CH3CH(CH2)CH3)3F* → Al(CH3CH(CH2)CH3)2F* + CH3CH(CH2)CH3*", "abbreviations": {"CH3CH(CH2)CH3": "isobutyl, C4H9"}, "face": "Al₃Ti(110)", "about": "Part of a network of reactions for the thermal atomic layer deposition of Al3Ti on itself. The slab was cut from the crystal at rev-vdW-DF2's lattice (a = 3.833, c = 8.610 Å), and is 8.1 Å thick, with its lowest 57% of atoms held and Al outermost. In rev-vdW-DF2 it had the lowest surface energy of 23 endings of 9 low-index faces that aren't polar, each in its smallest cell, at chemical potentials midway between those of the film's equilibria with its two neighbouring solids. In rev-vdW-DF2's tests of this slab with Cl, CO and an adatom, a finer k-mesh than the energies' moved an energy of adsorption by up to 0.03 eV (1.9%), a wider cell (where the site was the same) by 0.007 eV (0.5%), and more held layers by 0.07 eV (4.5%), where the percentages are of those energies' mean size.", "method": "Plane-wave PAW DFT in our DFT code. rev-vdW-DF2 made the structures and vibrations, from starts that learned potentials proposed, and r²SCAN+rVV10, optB88-vdW and RPBE are single points on those structures. optB88-vdW is close kin to rev-vdW-DF2, so their agreement shows little, and RPBE has no dispersion, so it binds large fragments too weakly. A star marks what is adsorbed. Each fragment is alone in its cell on a clean face, where a film that grows is crowded and rough. Energies are electronic, with no zero-point energy unless they say so. The slab is Al88Ti24, with its lowest 64 atoms held, in a cell of 1.87 nm² by 27.5 Å, with a dipole correction. Its k-mesh is 2×2 shifted for structures and 2×2 shifted for energies, which are extrapolated from a Gaussian smearing of 0.2 eV. Each energy had a search for lower electronic states. rev-vdW-DF2's also tested for a magnet, and the other methods have spin only where it found one. Wavenumbers are with the slab held still, so by the reduced mass the stretch of a bond to one of its atoms is too low, by up to about half where that atom is much the lighter. Reactants and products are each at their lowest found, and apart, from runs that aren't among those timed here. Atoms count as bonded within 1.22 times the sum of their covalent radii plus 0.1 Å, and hollows of different stacking aren't told apart.", "search": "The learned potential PET-MAD began 18 scans and 40 guesses with the bonds half made, and refined the lowest, which it also tried at 24 other places. Another learned potential climbed from 32 copies of the lowest tops. DFT tried 4 of the lowest paths, and a lower one may exist. Moves between sites and conformers are taken to be faster than the step. One calculator jumped between all these structures, which is the likely cause of any warning on its trajectory's energy.", "known_errors": ["Against 15 barriers of small molecules on Ru, Rh, Ir and NiAl, derived from measurements (three are those of functionals that match molecular beams, one of them RPBE), the mean absolute error was 0.41 eV (46% of the mean size) in rev-vdW-DF2, 0.50 (55%) in r²SCAN+rVV10, 0.35 (39%) in optB88-vdW and 0.16 (18%) in RPBE. On average rev-vdW-DF2 put the 7 from the gas 0.56 eV (77%) too low, the 5 splittings on the surface 0.29 eV (31%) too low and the 3 recombinations 0.28 eV (22%) too high. In rev-vdW-DF2, 29 differences between them of over 0.2 eV (0.87 on average) were 58% off, and 86% had the right sign. So rev-vdW-DF2 missed our pass mark (0.2 eV and 25%, with differences under 50% off and 85% right in sign). RPBE met it. Trends between faces are barely tested. No measured case had a halogen, a precursor or a large ligand, or was on Mo or a silicide.", "In all 26 whole reactions that were checked against tabulated enthalpies (of metal halides, carbonyls and RuO₄), all four methods put the way from the gaseous precursor to the film too far uphill, by a mean 1.6 to 1.9 eV a molecule (47% to 57% of the mean size). Their spread doesn't show this error, and how it's shared among the steps is unknown.", "A random 162 steps were searched again on PET-MAD alone, about three times as hard and from another seed. In rev-vdW-DF2 its top was over 0.1 eV lower (about 14% of a typical barrier) in 24, and that much higher in 11. Only 10 of the lower ones were converged saddles that lead to the products, and those were at most 0.5 eV lower.", "As a test of the program alone, VASP made r²SCAN+rVV10 single points on the same structures for 1099 steps of smaller fragments without spin. Its barriers differed from our DFT code's by a mean 0.004 eV (0.6% of their mean size), and by at most 0.03."], "outcome": "On the lowest proposed path DFT couldn't converge this step's saddle, so the barrier is only an estimate, which may be too high or too low. The top is no stationary point: DFT relaxed it with its reacting coordinates held where PET-MAD's path was highest, and with springs on any other bond within the adsorbate that was about to part. ", "reaction_energy_eV": {"rev-vdW-DF2": -0.2, "r²SCAN+rVV10": -0.24, "optB88-vdW": -0.02, "RPBE": -0.19, "range": "0.22 eV, 135% of their mean size (0.22 eV without RPBE)", "signs": "too near zero to tell"}, "in_rev-vdW-DF2": {"apart": {"Al(CH3CH(CH2)CH3)3F*": "F to 1 Al", "Al(CH3CH(CH2)CH3)2F*": "Al to 3 Al and 1 Ti; C to 1 Al; F to 1 Al", "CH3CH(CH2)CH3*": "C to 1 Al"}, "at_the_top": {"bonds_to_the_slab_Å": {"C15–Al(s)": [2.04], "F41–Al(s)": [1.94]}, "own_bonds_Å": {"Al1–C2": 1.96, "C2–C5": 1.54, "C5–C7": 1.53, "C5–C11": 1.53, "C15–C18": 1.54, "C18–C20": 1.53, "C18–C24": 1.53, "Al1–C28": 1.96, "C28–C31": 1.54, "C31–C33": 1.53, "C31–C37": 1.53, "Al1–F41": 1.74}, "bader_charge_e": -0.96, "bader_charges_e": {"Al1": 2.25, "C2": -0.72, "C5": 0.08, "C7": 0.02, "C11": 0.01, "C15": -0.61, "C18": 0.08, "C20": 0.01, "C24": 0.03, "C28": -0.71, "C31": 0.09, "C33": 0.01, "C37": 0.01, "F41": -0.98}, "work_function_eV": {"clean": 4.31, "with_it": 3.83}, "largest_move_of_a_slab_atom_Å": 0.28, "structure_Å": "Al1 0.00 0.00 3.35; C2 -0.56 -1.87 3.53; H3 -0.90 -1.96 4.58; H4 -1.44 -2.07 2.90; C5 0.53 -2.94 3.27; H6 0.71 -2.96 2.17; C7 0.05 -4.33 3.68; H8 -0.90 -4.59 3.19; H9 0.79 -5.10 3.42; H10 -0.11 -4.37 4.78; C11 1.85 -2.59 3.94; H12 2.61 -3.37 3.77; H13 2.28 -1.65 3.55; H14 1.73 -2.48 5.03; C15 -2.89 2.61 2.30; H16 -3.21 1.57 2.48; H17 -1.89 2.73 2.75; C18 -3.86 3.58 3.00; H19 -4.77 3.72 2.37; C20 -3.22 4.96 3.20; H21 -3.92 5.67 3.65; H22 -2.33 4.87 3.86; H23 -2.87 5.38 2.24; C24 -4.35 3.02 4.34; H25 -3.50 2.85 5.02; H26 -4.87 2.06 4.20; H27 -5.05 3.72 4.84; C28 0.76 1.14 4.75; H29 -0.10 1.58 5.29; H30 1.23 0.44 5.47; C31 1.76 2.25 4.38; H32 2.15 2.69 5.32; C33 1.10 3.39 3.59; H34 1.81 4.21 3.40; H35 0.24 3.80 4.13; H36 0.74 3.03 2.61; C37 2.96 1.68 3.61; H38 3.45 0.87 4.18; H39 2.63 1.26 2.64; H40 3.71 2.45 3.39; F41 -0.61 0.86 1.97; Al(s) -2.73 2.75 0.27; Al(s) -0.56 0.99 0.03"}}, "notes": ["Whatever has over nine atoms other than H is in a wider cell than the rest. Each energy is taken against its own cell's clean slab."], "run_times": ["a search for a fragment's poses with the learned potential PET-MAD (153 atoms): 1,297 s on 16 vCPUs (Intel Xeon).", "a search for a step's saddles with the learned potential PET-MAD (153 atoms): 2,636 s on 16 vCPUs (AMD EPYC).", "rev-vdW-DF2 search for a saddle and its ends in our DFT code, with the learned potential PET-MAD choosing the steps, 2 runs (153 atoms): 949 to 2,545 s each on 16 vCPUs (AMD EPYC).", "rev-vdW-DF2 relaxation of a slab in our DFT code (112 atoms): 39 s on 16 vCPUs (AMD EPYC).", "rev-vdW-DF2 single point on a slab in our DFT code, with a search for lower electronic states, 3 runs (112 to 153 atoms): 21 to 330 s each on 16 vCPUs (AMD EPYC, Intel Xeon).", "r²SCAN+rVV10 single point on a slab in our DFT code, with a search for lower electronic states, 2 runs (112 to 153 atoms): 121 to 163 s each on 16 vCPUs (AMD EPYC).", "optB88-vdW single point on a slab in our DFT code, with a search for lower electronic states, 2 runs (112 to 153 atoms): 41 to 45 s each on 16 vCPUs (AMD EPYC).", "RPBE single point on a slab in our DFT code, with a search for lower electronic states, 2 runs (112 to 153 atoms): 27 to 32 s each on 16 vCPUs (AMD EPYC).", "searches for saddles and their ends with a learned potential, and not DFT (153 atoms): 27 s on one shared H100.", "rev-vdW-DF2 force constants of an adsorbate by finite differences in our DFT code, 7 runs (153 atoms): 623 to 1,416 s each on 16 vCPUs (AMD EPYC, Intel Xeon)."]}